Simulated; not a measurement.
{"material": "amorphous B₂₉N₂₅H₂₃Si₂₃ at 1.845 g/cm³", "nominal_atomic_percent": {"B": 29.0, "H": 23.0, "N": 25.0, "Si": 23.0}, "how_its_cells_were_made": "Learned potentials (NEPs) cooled 6 melts of about 118 atoms (starting temperature 2900 to 3500 K) at 6.7 to 100 K/ps, at the stated density. Of several coolings of each, the amorphous one of lowest energy was annealed by the learned potential PET-MAD. The amorphous ones were 2 from NEP89 and 3 from the NEP fitted to PBEsol. VASP, in r²SCAN+rVV10 without spin, then relaxed each glass's atoms at 0 K. Springs hindered gas molecules from forming while it was hot. The density is an input. So fast a quench leaves far more dangling bonds than a real film has, and the composition may really crystallise or unmix.", "remarks": ["Some of these results are doubtful; see the notes after them."], "cell": "Number 3 of 5. One cell's values scatter about the glass's.", "atoms_in_the_cell": {"B": 34, "H": 27, "N": 29, "Si": 27}, "structure": {"method": "A learned potential's quench, last relaxed in r²SCAN+rVV10 by our DFT code.", "cubic_cell_side_angstrom": 11.196, "positions_angstrom": {"B": [[10.43, 1.34, 4.1], [8.78, 6.02, 4.71], [9.42, 8.92, 1.89], [0.68, 2.17, 8.63], [5.86, 10.33, 1.11], [2.69, 5.82, 2.98], [10.68, 10.23, 3.3], [11.02, 7.58, 1.09], [11.1, 5.0, 0.62], [3.06, 1.61, 8.91], [2.07, 3.77, 1.39], [1.63, 10.01, 8.22], [9.7, 8.2, 4.24], [0.17, 0.83, 1.83], [9.1, 10.5, 5.09], [1.6, 11.06, 9.53], [1.74, 7.93, 2.66], [11.13, 3.26, 2.54], [7.32, 8.42, 1.12], [0.77, 9.77, 1.19], [3.84, 2.44, 11.15], [7.42, 10.68, 2.04], [8.51, 7.32, 0.51], [5.85, 4.48, 4.68], [4.02, 3.9, 3.02], [8.8, 2.92, 7.91], [7.62, 4.42, 6.16], [4.88, 7.96, 0.68], [9.15, 5.8, 1.16], [0.8, 10.82, 11.05], [9.7, 3.16, 9.57], [4.3, 6.18, 3.44], [1.79, 1.56, 6.61], [10.46, 1.78, 6.57]], "H": [[2.55, 0.95, 2.98], [4.76, 2.52, 0.72], [3.93, 8.39, 10.73], [8.3, 11.16, 5.68], [3.84, 8.16, 1.24], [6.16, 10.62, 2.39], [3.59, 4.75, 8.83], [9.77, 2.85, 7.13], [7.76, 6.58, 4.5], [7.12, 2.7, 2.31], [0.11, 4.52, 6.09], [5.14, 6.81, 0.44], [3.74, 3.31, 5.76], [4.36, 2.77, 2.91], [1.66, 6.94, 8.07], [7.85, 0.42, 2.63], [0.21, 5.27, 10.69], [2.11, 10.68, 10.7], [7.55, 4.67, 10.33], [4.4, 9.17, 3.07], [9.92, 0.77, 6.91], [8.67, 5.32, 2.17], [6.31, 3.38, 4.52], [4.82, 10.93, 1.02], [5.06, 4.42, 10.68], [9.41, 4.0, 8.55], [5.07, 7.09, 3.41]], "N": [[7.59, 3.44, 7.22], [2.55, 2.97, 0.3], [1.01, 8.33, 1.46], [10.71, 6.15, 1.48], [0.46, 0.97, 0.46], [1.72, 1.44, 9.43], [8.83, 1.99, 9.04], [8.06, 9.43, 1.86], [3.12, 1.52, 7.45], [8.81, 4.74, 5.36], [10.11, 11.11, 4.26], [10.21, 8.89, 3.13], [9.83, 8.25, 0.7], [9.95, 6.75, 4.26], [0.5, 3.72, 1.2], [0.33, 10.66, 2.25], [1.93, 0.61, 5.54], [0.61, 2.04, 7.22], [9.0, 9.03, 5.2], [11.16, 2.92, 9.6], [2.78, 4.42, 2.45], [5.98, 8.89, 0.84], [6.37, 5.2, 5.8], [4.11, 1.76, 9.89], [1.49, 6.57, 3.16], [4.79, 4.86, 3.79], [10.3, 2.24, 5.18], [10.9, 4.29, 3.51], [10.9, 1.85, 2.78]], "Si": [[3.1, 9.06, 3.79], [5.04, 4.67, 9.21], [0.98, 2.4, 10.92], [6.05, 2.98, 7.93], [7.74, 9.72, 8.4], [7.99, 7.46, 9.8], [7.67, 2.52, 0.93], [6.08, 6.85, 6.41], [7.24, 0.5, 11.17], [3.03, 0.24, 4.21], [9.62, 8.09, 8.38], [5.32, 0.66, 4.73], [5.99, 6.73, 8.76], [2.48, 8.17, 7.87], [5.48, 10.2, 8.53], [4.85, 10.19, 6.3], [4.35, 8.3, 9.26], [2.74, 10.88, 6.88], [10.97, 10.13, 9.18], [3.94, 8.07, 5.87], [5.73, 1.19, 9.43], [10.36, 3.94, 5.12], [11.07, 5.96, 3.19], [8.79, 4.22, 11.05], [8.12, 8.35, 6.54], [8.96, 0.31, 9.38], [4.5, 2.16, 6.36]]}}, "density": {"method": "It's an input.", "g_per_cm3": 1.85}, "pressure": {"method": "The static pressure at that density, in r²SCAN+rVV10 by our DFT code.", "known_error": "It was within 1.5 GPa of VASP's in 19 films. It depends on the quench, and isn't a prediction of a deposited film's stress.", "gpa": 0.2}, "thermal_conductivity": {"method": "Calculated by the harmonic theory of Allen and Feldman, in r²SCAN+rVV10 without spin, by our plane-wave PAW DFT code. That relaxed the cell's atoms again at its volume, to 0.003 eV/Å, and found its force constants by perturbation theory, at 500 eV and the k-point (¼, ¼, ¼). They were interpolated to 4×4×4 wavevectors, with the long-ranged forces of the Born charges. A mode's diffusivity sums its couplings to the others by the heat flux, and we gave that sum's delta function a Gaussian's standard deviation of 1.8 meV, which is four spacings of the lower half of the modes. The modes have Bose–Einstein statistics, and the structure is frozen at every temperature. Anharmonicity, the long free paths of sound waves, any electrons' heat and a film's interfaces are left out.", "known_error": "It failed its check, and can read far too low. For 17 films of silicon nitride, silicon and carbon at room temperature, it gave a median 0.7 of the measured value, and 0.4 to 1.0 for eight in ten. It told them apart no better than one constant does. Hydrogenated silicon came out at a third of the measured value, and a bulk diamond-like carbon at under a tenth. Three carbon films read 0.8 to 1.5 at room temperature, and 0.4 to 0.9 at 100 K.", "at_300_k_w_per_m_k": 0.648, "along_x_y_and_z_at_300_k_w_per_m_k": [0.562, 0.758, 0.624], "by_temperature_w_per_m_k": {"100 K": 0.304, "150 K": 0.433, "200 K": 0.526, "250 K": 0.595, "300 K": 0.648, "400 K": 0.72, "500 K": 0.767, "600 K": 0.797}}, "dielectric_response": {"method": "Perturbation theory in r²SCAN+rVV10 by our DFT code, on a shifted 2×2×2 mesh, with the ions' part from the harmonic modes at Γ. One soft mode can dominate that part in a cell.", "known_error": "These weren't checked against measurements, and defect levels in a quenched cell's gap can inflate them. In 16 cells the electronic constant was a median 7% above that of a method in VASP, and the static one 11%.", "electronic_dielectric_constant": 5.92, "static_dielectric_constant": 7.93, "mean_born_charges_e": {"B": 1.51, "H": -0.42, "N": -2.3, "Si": 0.99}}, "notes_on_the_results": {"remarks": ["1 of the 6 melts ended with crystallites or stacked layers, and is left out."]}, "run_times": ["r²SCAN+rVV10 relaxation, perturbation theory with a field and Allen–Feldman sums in our DFT code (117 atoms): 794 s on 16 vCPUs (AMD EPYC)."]}